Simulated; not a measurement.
{"formula": "Li2BaBe4O6", "space_group": "P4/ncc", "property": "orbital make-up of the electronic states", "method": {"name": "r²SCAN, with Löwdin's projections of the states", "program": "our DFT code", "known_error": "In our tests on 61 crystals, our DFT code and VASP agreed within 0.05 eV on a centre and 1 point on a share nine times in ten, but another choice of orbitals often changes a share by 10 to 60% of itself, and typically moves a centre by 0.1 eV, or by 0.3 for an early metal's d and 0.7 for a metal's p."}, "notes": ["Our DFT code projects the states on free atoms' orbitals, made orthogonal by Löwdin's method, and our own script averages over energy, so counts and shares are approximate.", "A shell's centre is the mean energy of the middle 80% of its filled states, over all its element's atoms, and its marks are the means around their 10% and 90% points. Its count includes its share of the bonds, so a formally empty shell has one too.", "What a shell has below the lowest energy that is counted, as in the 2s bands of N, O and F, is left out, so its count can be short.", "Energies are from the valence-band top, and states are counted down to −12 eV, or −17 for Ba 5p. A shell may have gaps between its marks, so its centre is a mean and needn't be a level. Weight in a distant band can pull a mark far out, and the centre too.", "The shares of the highest filled and the lowest empty state are means over any states that are degenerate with them. Those within 0.3 eV can differ, since a flatter band nearby can outweigh that state.", "The rest of the states lies in shells that aren't named, such as most elements' outer s, or in no orbital, as between the atoms. Most metals' empty p shells aren't projected on, so their neighbours' counts and shares take in part of that weight.", "The empty d shell of Ba is projected on for the shares, and not for the counts.", "The d shell of Ba is wide enough to take in part of the neighbours' states, so its weight in the filled states can be too high.", "These states are calculated without spin–orbit coupling, which would split Ba 5p.", "The remaining notes are on the crystal's structure and ground state.", "The gap in r²SCAN is typically 20 to 30% too narrow, by our tests."], "structure": {"origin_choice": 2, "cell": {"a": 7.265, "c": 8.869}, "sites": [["Li", "8f", 0.1351, 0.8649, 0.25], ["Ba", "4c", 0.25, 0.25, 0.1739], ["Be", "16g", 0.0336, 0.6205, 0.0773], ["O", "8f", 0.5972, 0.4028, 0.25], ["O", "16g", 0.0057, 0.6595, 0.546]], "relaxed_in": "r²SCAN", "starting_structure": "a calculated one from the Open Quantum Materials Database"}, "values": {"filled_shells": {"Ba 5p": {"electrons_per_atom": 5.8, "centre_eV": -10.65, "lower_mark_eV": -10.8, "upper_mark_eV": -8.9}, "O 2p": {"electrons_per_atom": 5.1, "centre_eV": -2.08, "lower_mark_eV": -4.6, "upper_mark_eV": -0.4}}, "shares_within_0.3_eV_of_the_valence_band_top_percent": {"O 2p": 96, "Ba 5d": 1, "the rest": 3}, "shares_within_0.3_eV_of_the_conduction_band_bottom_percent": {"Ba 5d": 82, "O 2p": 6, "the rest": 11}, "shares_of_the_highest_filled_state_percent": {"O 2p": 98, "Ba 5d": 1, "the rest": 2}, "shares_of_the_lowest_empty_state_percent": {"Ba 5d": 82, "O 2p": 5, "the rest": 13}}, "ground_state": {"method": "r²SCAN", "program": "our DFT code", "energy_above_hull_meV_per_atom": 0, "magnetic_order": "none"}, "notes_on_the_results": {"notes": ["The highest energy at which Ba 5p holds most of the states is −10.45 eV, and the next band begins 4.85 eV above that."]}, "run_times": {"this_property": ["Our DFT code, r²SCAN single point with density of states, 2 runs (52 atoms, 48 k-points, 448-point k-mesh for the density of states): 44 to 91 s each on 16 vCPUs (Intel Xeon).", "Of these, the runs added for the analysis of the shells (methods run: r²SCAN) used 12 vCPU-minutes.", "Of these, the runs added for the analysis of the band edges (methods run: r²SCAN) used 24 vCPU-minutes.", "A calculation may also rest on runs that weren't added for it."]}}